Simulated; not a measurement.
{"formula": "SrMg4Ga2", "space_group": "Cmmm", "property": "surface energy and work function", "of": {"face": "(0 0 1)", "termination": "half a plane of SrMg2, with Mg2Ga2 at 2.28 Å beneath it as cut"}, "method": {"name": "r²SCAN on a slab", "program": "dft", "known_error": "In our r²SCAN tests, work functions were 0.2 eV too low on average and up to 0.7 (37 faces of 16 crystals), and five elements' mean surface energies within 21% of measurement; compounds' are untested."}, "notes": ["The surface stress is rough: in our test on one face of a metal, it went from 0.8 to 1.9 N/m with the mesh and the thickness.", "The cut leaves half of one plane on each side, and a face that ends in a whole plane can have very different values.", "The cut breaks 16.5 Mg–Mg (3.20 to 3.22 Å), 11.0 Sr–Ga (3.46 Å), 11.0 Sr–Mg (3.67 Å) and 5.5 Mg–Ga (2.80 Å) bonds per nm², for the two new faces together.", "The slab is bare and stoichiometric. A learned potential (PET-OMat) chose its cut and starting positions, from which r²SCAN relaxed it. A reconstruction may have been missed, and no other thickness was tried."], "values": {"surface_energy_J_per_m2": 0.93, "work_function_eV": 2.92, "tensile_surface_stress_averaged_over_directions_N_per_m": -0.1, "outer_atoms_move_out_from_slab_middle_A": {"Sr": -0.39, "Mg": -0.36}}, "structure": {"cell": {"a": 4.556, "b": 16.008, "c": 4.556}, "sites": [["Sr", "2a", 0, 0, 0], ["Mg", "4i", 0, 0.3202, 0], ["Mg", "4j", 0, 0.1794, 0.5], ["Ga", "4j", 0, 0.4214, 0.5]], "relaxed_in": "r²SCAN", "starting_structure": "a calculated one from the Alexandria database", "slab": {"atoms": 42, "thickness_A": 13.7, "surface_cell": {"a": 4.56, "b": 16.01, "gamma": 90.0}}}, "ground_state": {"method": "r²SCAN", "program": "dft", "energy_above_hull_meV_per_atom": 7, "magnetic_order": "none"}, "notes_on_the_results": {"notes": ["Another cut of this face gives 0.94 J/m², as the mean of its two sides."]}, "run_times": {"this_property": ["The learned potential PET-OMat, first guess at the structure, which DFT may not use (7 atoms): 12 s on 4 vCPUs (AMD EPYC).", "The learned potential PET-OMat, screening and relaxations of candidate slabs, 3 runs (at most 112 atoms): from 32 s (1 face) to 2.9 min (13 faces) on 16 vCPUs, summing to 4.1 min.", "r²SCAN relaxation in a fixed cell, 5 runs (cell with vacuum): from 12 s (14 atoms, 64 k-points, 4 steps) to 88 s (21 atoms, 64 k-points, 5 steps) on 16 vCPUs, summing to 3.8 min.", "r²SCAN single point, 10 runs: from 13 s (7 atoms, 1,296 k-points) to 99 s (28 atoms, 54 k-points, cell with vacuum) on 16 vCPUs, summing to 7.2 min.", "Together these used 4.0 vCPU-hours.", "These runs were for 5 cuts of its faces together."]}}